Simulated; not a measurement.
{"subject": "Diffusion of one Mo adatom on Ru(0001) with a quarter monolayer of O", "series": ["Adatoms on Ru(0001) with a quarter monolayer of O, in which the adatom changes", "Mo adatoms on Ru(0001), with a quarter monolayer of an adsorbate, in which the adsorbate changes"], "substrate": "The cell has Ru₆₄O₄ and one adatom, in 10.79 × 10.79 Å at 60°, and is 23.1 Å high. It was cut from the hcp crystal (a = 2.697 Å in r²SCAN+rVV10, and r²SCAN+rVV10's c/a of 1.577), with close-packed rows along x, and its lowest 32 atoms are held. The added element's arrangement is a chosen model, p(2×2) and begun in the hcp hollows, and wasn't compared with others, such as mixed, clustered or misfitted ones. The clean slab was relaxed in each semilocal method, also from one random shake, which found nothing lower by over 0.02 eV. No other reconstruction was tried, whatever the real face does.", "method": {"r²SCAN+rVV10": "Plane-wave PAW in the DFT code, with a cutoff of 570 eV (the middle of a smooth one), 3 × 3 k-points centred on Γ, Gaussian smearing of 0.15 eV extrapolated to zero, and a dipole correction. Spin is collinear, with a free moment. Each site and saddle is converged to 0.03 eV/Å on DFT's own forces, and each saddle's DFT curvature along its path is negative or nearly zero, unless a doubt says otherwise. Forces had an SCF tolerance of 1e-6 eV an atom, which is looser than the default. Each energy had the default, and the program's search for lower electronic states. In a magnetic slab that search keeps the order of the slab's moments.", "PBEsol": "Converged in the same way at its own lattice constant (-0.2%), with a cutoff of 510 eV. Its points began at r²SCAN+rVV10's, and it had no search of its own for other sites or paths.", "RPBE": "Converged in the same way at its own lattice constant (+1.4%), with a cutoff of 510 eV. r²SCAN+rVV10's points didn't give its barriers, so it had a search of its own, from those paths.", "search": "The learned potential PET-MAD-S v1.6.0, corrected to this case's 59 r²SCAN+rVV10 points, proposed the structures. From 10 unlike places it found 15 sites and traced 26 paths between sites. Exchange with the surface's atoms isn't covered. Every energy here is DFT's, but which sites a saddle joins, and the stability of each point in other directions, rest on that corrected potential.", "left_out": "The energies have no zero-point or thermal part, and no spin–orbit coupling. The cell is neutral, and the surface has no defects but those named."}, "known_errors": ["No measurement on a strained, capped, alloyed or partly covered metal was compared. Against 87 measured barriers on flat faces, mostly of metals, r²SCAN+rVV10's median error is 26% (0.08 eV), more often too high than too low, which misses our mark of 20%. Between cases that share an adatom or a substrate and differ by over 0.1 eV, it has the right order in 169 of 186 pairs, with a mean error of 47% of the mean difference. The measurements have errors too, and those of different laboratories sometimes differ severalfold. On the 67 that all three have, the median errors are 25% in r²SCAN+rVV10, 26% in PBEsol and 19% in RPBE.", "Against 26 measured adsorption energies of metal atoms, nearly all on metals, r²SCAN+rVV10's median error is 26% (0.53 eV; always guessing the measured median gives 15%), and it binds too strongly in 21. That misses our mark of 10%.", "A harder search from other starts, begun on another potential, was made for 24 random cases of this sort. It changed none of 31 barriers by over 0.03 eV, and 2 more had a value in only one of the searches. Rearranged structures are only met by chance, and it met one over 0.1 eV below the usual search's lowest in 1 of those cases. In one its lowest site was 1.6 eV (20%) higher.", "In 15 random cases on flat metals, two more layers with a finer k-mesh and more vacuum changed barriers by a mean of 0.01 eV (2% of their mean size) and at most 0.03 eV, and adsorption energies by a mean of 0.04 eV (1% or less of their mean size) and at most 0.14 eV. In 1 case the larger cell gave no barrier. In one more the two cells' lowest sites were unlike structures, 2.8 eV apart.", "In 11 random cases on flat metals, a wider cell changed barriers by a mean of 0.01 eV (3% of their mean size) and at most 0.07 eV, and adsorption energies by a mean of 0.04 eV (1% of their mean size) and at most 0.11 eV. In one more the two cells' lowest sites were unlike structures, 1.1 eV apart."], "meanings": "An adsorption energy is from the clean slab and the free atom, and is negative where the atom binds. A barrier for hopping is the highest saddle on the lowest route that was found from the adatom's lowest site to a copy of it, less that site's energy. A structure counts as rearranged, and not as a site, if an atom of the slab has left its place, or if the adatom lies over 2 Å below where it would touch the slab from above (by covalent radii). The capping O isn't counted in that height, so a site may lie between the caps or under them. At a site the O may have moved to the next hollow, but not off the slab.", "doubts": ["Some of these results are doubtful; see the notes after them."], "energies_eV": {"barrier for hopping, in the easiest direction": {"r²SCAN+rVV10": 1.25, "PBEsol": 1.15, "RPBE": 1.326}, "adsorption energy": {"r²SCAN+rVV10": -5.187, "PBEsol": -6.201, "RPBE": -5.444}}, "agreement_between_methods": ["The barrier for hopping spans 0.176 eV among these 3 methods, or 14% of their mean size.", "The adsorption energy spans 1.014 eV among these 3 methods, or 18% of their mean size.", "They agree on the sign of each energy that more than one of them gives."], "routes_in_r²SCAN+rVV10": {"barrier for hopping, in the easiest direction": "Routes of this height span the whole plane. On the corrected potential one of them has 9 moves, of 1.7, 0.3, 0.0, 0.7, 0.9, 0.7, 0.0, 0.3 and 1.7 Å, and advances by (-2.7, 4.7) Å. A move of under 0.3 Å is the surface's own rearrangement, such as a dimer's flip."}, "sites_and_saddles_in_r²SCAN+rVV10": {"lowest site": {"nearest_neighbours_A": "3 O at 1.81, 3 Ru at 2.57", "height_over_the_clean_slab's_outermost_atom_A": 0.87, "most_displaced_atom_of_the_slab": "O, by 1.64 Å, with its neighbours 1 Mo at 1.81, 1 Ru at 2.09 Å", "adatom's_Bader_charge_e": 1.97, "adatom's_Hirshfeld_moment_muB": 0.0, "change_in_the_work_function_eV": -0.12, "atoms_around_the_adatom_A": "Mo 0.00 0.00 0.00; O 0.00 -1.81 0.11; O -1.57 0.90 0.11; O 1.57 0.90 0.11; Ru -1.42 0.82 -1.97; Ru 1.42 0.82 -1.97; Ru 0.00 -1.65 -1.97; Ru 0.00 3.11 -2.08; Ru 2.69 -1.55 -2.08; Ru -2.69 -1.55 -2.08"}, "saddle of the hop": {"energy_over_the_lowest_site_eV": 1.25, "nearest_neighbours_A": "2 O at 1.83, 2 Ru at 2.43, 1 Ru at 2.76", "height_over_the_clean_slab's_outermost_atom_A": 0.79, "most_displaced_atom_of_the_slab": "O, by 1.42 Å, with its neighbours 1 Mo at 1.83, 1 Ru at 2.11 Å", "adatom's_Bader_charge_e": 1.44, "adatom's_Hirshfeld_moment_muB": -0.19, "cell's_moment_muB": 0.2, "change_in_the_work_function_eV": -0.27, "adatom's_rough_share_of_the_motion_along_the_path": 0.69, "atoms_around_the_adatom_A": "Mo 0.00 0.00 0.00; O 1.80 0.35 0.15; O -1.80 0.35 0.15; Ru -1.48 0.12 -1.92; Ru 1.48 0.12 -1.92; Ru 0.00 -2.08 -1.82; Ru 0.00 2.41 -1.94; O 0.00 -3.78 -0.78; Ru -2.71 -2.18 -2.00; Ru 2.72 -2.18 -2.00; Ru 0.00 0.91 -4.05"}}, "in_the_other_searches": {"RPBE": {"lowest site": {"nearest_neighbours_A": "3 O at 1.82, 3 Ru at 2.60", "size_of_the_adatom's_moment_muB": 0.0}, "saddle of the easiest hop": {"nearest_neighbours_A": "2 O at 1.84, 2 Ru at 2.46, 1 Ru at 2.81", "size_of_the_adatom's_moment_muB": 0.0}}}, "clean_surface": {"work_function_eV": {"r²SCAN+rVV10": 5.3, "PBEsol": 5.3, "RPBE": 5.07}, "top_layer's_d_band_centre_from_the_Fermi_level_eV": {"r²SCAN+rVV10": {"Ru": -1.76}}, "largest_Hirshfeld_moment_of_an_atom_muB": {"r²SCAN+rVV10": 0.21, "PBEsol": 0.0, "RPBE": 0.0}}, "free_atom": {"moment_muB": {"r²SCAN+rVV10": 6.0, "PBEsol": 6.0, "RPBE": 6.0}}, "notes_on_the_results": {"doubts": ["RPBE converged on a lower minimum than the one given, which the search's last paths don't include, so it may have missed a lower site.", "The search met a structure in which the atom has gone beneath the surface, or displaced or reacted with its atoms, and which is 0.38 eV lower in RPBE. So any barriers are those of a metastable adatom, and the barrier to that structure, which wasn't calculated, may be lower.", "In RPBE a path between sites that is lower than the hop leads down into a rearranged structure, on the corrected potential. It wasn't counted as a hop, so the atom may well sink or react before it hops, and no rates are given.", "The clean slab is magnetic in r²SCAN+rVV10 (up to 0.21 μB on an atom), but not in PBEsol and RPBE. That magnetism may be an error of the functional, which its values then carry."]}, "run_times": ["r²SCAN+rVV10 relaxation of a bulk metal in the DFT code (2 atoms): 12 s on 8 vCPUs (AMD EPYC).", "r²SCAN+rVV10 relaxation of a clean slab (68 atoms): 830 s on 16 vCPUs (AMD EPYC).", "search for sites and paths on the learned potential PET-MAD-S v1.6.0 (69 atoms): 1,406 s on 8 vCPUs (AMD EPYC).", "r²SCAN+rVV10 single points that steer the search in the DFT code, 19 runs (69 atoms): 170 to 1,259 s each on 16 vCPUs (AMD EPYC, AMD EPYC 9755, Intel Xeon, Intel Xeon Platinum 8375C).", "search for sites and paths on the learned potential PET-MAD-S v1.6.0, corrected to the DFT points so far (69 atoms): 2,607 s on 8 vCPUs (Intel Xeon).", "search for sites and paths on the learned potential PET-MAD-S v1.6.0, corrected to the DFT points so far, 7 runs (69 atoms): 608 to 4,214 s each on 16 vCPUs (AMD EPYC, Intel Xeon).", "r²SCAN+rVV10 points that settle a minimum, and its search for lower states, in the DFT code, 3 runs (69 atoms): 1,816 to 4,046 s each on 16 vCPUs (AMD EPYC, Intel Xeon).", "r²SCAN+rVV10 points that settle a saddle, and its search for lower states, in the DFT code, 2 runs (69 atoms): 3,309 to 4,318 s each on 16 vCPUs (Intel Xeon).", "r²SCAN+rVV10 single point of a clean slab, with the search for lower states, in the DFT code (68 atoms): 844 s on 16 vCPUs (AMD EPYC).", "r²SCAN+rVV10 states of a free atom in the DFT code (1 atoms): 34 s on 8 vCPUs (AMD EPYC).", "r²SCAN+rVV10 single points for the adatom's vibrations in the DFT code, 2 runs (69 atoms): 595 to 3,654 s each on 16 vCPUs (AMD EPYC 9755, Intel Xeon 6975P-C).", "PBEsol relaxation of a bulk metal in the DFT code (2 atoms): 8 s on 8 vCPUs (AMD EPYC).", "PBEsol relaxation of a clean slab, 2 runs (68 atoms): 23 to 225 s each on 16 vCPUs (AMD EPYC).", "PBEsol single point of a clean slab, with the search for lower states, in the DFT code (68 atoms): 221 s on 16 vCPUs (AMD EPYC).", "PBEsol states of a free atom in the DFT code (1 atoms): 13 s on 8 vCPUs (AMD EPYC).", "PBEsol points that settle a minimum, and its search for lower states, in the DFT code (69 atoms): 503 s on 16 vCPUs (Intel Xeon 6975P-C).", "PBEsol points that settle a saddle, and its search for lower states, in the DFT code, 2 runs (69 atoms): 655 to 749 s each on 16 vCPUs (Intel Xeon, Intel Xeon 6975P-C).", "RPBE relaxation of a bulk metal in the DFT code (2 atoms): 8 s on 8 vCPUs (AMD EPYC).", "RPBE relaxation of a clean slab, 2 runs (68 atoms): 22 to 273 s each on 16 vCPUs (AMD EPYC).", "RPBE single point of a clean slab, with the search for lower states, in the DFT code (68 atoms): 249 s on 16 vCPUs (AMD EPYC).", "RPBE states of a free atom in the DFT code (1 atoms): 12 s on 8 vCPUs (AMD EPYC).", "RPBE points that settle a minimum, and its search for lower states, in the DFT code, 3 runs (69 atoms): 380 to 1,049 s each on 16 vCPUs (AMD EPYC, Intel Xeon, Intel Xeon 6975P-C).", "RPBE points that settle a saddle, and its search for lower states, in the DFT code, 3 runs (69 atoms): 180 to 1,270 s each on 16 vCPUs (AMD EPYC, Intel Xeon).", "RPBE single points that steer the search in the DFT code, 4 runs (69 atoms): 127 to 214 s each on 16 vCPUs (AMD EPYC, Intel Xeon, Intel Xeon 6975P-C)."]}